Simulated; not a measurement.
{"material": "amorphous SiO₂/largely crystalline HfO₂ with an oxide layer of 75% Mg and 25% Ge", "family": "dipole layers between amorphous silica and largely crystalline hafnia", "design": {"dopant": "Ge", "codopant": "Mg", "share": 75}, "added_cations_1e14_per_cm2": {"Ge": 1.81, "Mg": 5.44}, "method": "Learned potentials made this structure. NEP89 quenched the two films, and PET-MAD relaxed them, and then, with every mass set to 25 u, melted the middle of the stack at 5000 K, held it at 3200 K for 4.5 ps, cooled it to 1400 K in 9 ps and then to 100 K, and relaxed it. r²SCAN at 500 eV (PAW, Γ point, dipole correction) then relaxed it for up to 12 steps, towards 0.12 eV/Å. Atoms tagged 0 stayed where the potentials put them, and those tagged 2 moved as one body. The undoped stacks' and crystalline oxides' values were calculated beforehand in the DFT code, with the same PAW files. A threshold shift is the vacuum step of a blank, which is the same stack with a layer of HfO₂, less this stack's.", "check_against_measurements": "This method missed its check: for six elements, differences between mean shifts were 0.32 V off, where 0.25 was allowed and predicting no change gives 0.44. That supports a large change's direction, and not its size. The other quantities are unchecked. No measured shift was compared for Ge.", "limits": "There is no silicon channel, gate metal or fixed charge, and the layer was put at the interface by hand. The potentials have no explicit long-range electrostatics. PET-MAD's energies favour large dipoles more than r²SCAN's do, so it probably exaggerates differences between layers. The slab's free faces can set its gap. The melt's height is fixed by an assumed volume for each oxide, which the added thickness mostly repeats.", "note": "This is one small glass. Its step scatters from glass to glass by 0.6 to 1.2 V, depending on the layer, so only the mean of many is a prediction. A state's shares are as the DFT code divides it among the atoms, and another division would give other shares.", "zero_of_the_shifts": "The blank only adds HfO₂ to HfO₂, which should shift nothing, yet its vacuum step lies 0.26 ± 0.05 V from that of the stack with no layer, for an unknown cause. So the zero of these shifts is unsure by about that much, and those from the blank were mostly more negative than the measured ones.", "threshold_shift_of_all_cells_V": {"mean": -0.305, "standard_error": 0.086, "cells": 127, "mean_from_the_stack_with_no_layer": -0.042}, "r2SCAN": {"vacuum_step_hafnia_less_silica_eV": -1.214, "slab_gap_eV": 4.388, "highest_filled_state_shares": {"O": 0.94, "Si": 0.04, "Hf": 0.0, "Mg": 0.01, "Ge": 0.0}, "lowest_empty_state_shares": {"O": 0.39, "Si": 0.0, "Hf": 0.61, "Mg": 0.0, "Ge": 0.0}, "threshold_shift_V": -0.062, "largest_force_left_eV_per_angstrom": 0.258, "dopants": {"Ge": {"effective_coordination_number": 3.94, "oxygen_bond_angstrom": 1.747, "share_of_its_oxygens_on_Si": 0.25, "share_of_its_oxygens_on_Hf": 0.75}, "Mg": {"effective_coordination_number": 4.54, "oxygen_bond_angstrom": 2.055, "share_of_its_oxygens_on_Si": 0.33, "share_of_its_oxygens_on_Hf": 0.75}}, "Si_O_Si_bridges": 43, "oxygens_on_one_Si": 10, "O_O_bonds": 0}, "structure_from_the_learned_potentials": {"cell_angstrom": [10.5, 10.5, 28.0], "elements": "O O O O O O Si O Si Si Si O O O O O Si Si Si O O O O O O Si Si Si O O O Si O O O O Si O O O O Si O O O O Si Si O O Si Si O O Si O O O O O Si Si Si Si O O O Si O O O Si O O Hf O O Hf Hf Hf O O O Hf O O O O Hf O O O Hf O O Hf O O O O Hf O Hf O O Hf O O O O O O Hf Hf Hf O Hf Hf O O O Hf Hf O Hf O O O Hf O Hf O O O O O O O O Hf Hf O O Hf Mg Mg O O O Mg O Mg O O O O Ge Mg Ge Mg O O", "tags": "010001100100101110101101100111011110100001101111011100001100000110101010222211121121122122122121222111221222211122111111122211121211212121222211111111111111111111", "positions_angstrom": [[2.609, 7.785, 8.261], [6.81, 5.177, 11.785], [5.663, 5.964, 8.478], [4.306, 8.141, 6.313], [8.296, 1.01, 6.149], [6.671, 7.721, 11.828], [9.097, 2.535, 11.009], [8.242, 5.737, 7.473], [5.286, 4.387, 8.412], [9.225, 6.74, 13.932], [10.488, 8.053, 6.427], [6.395, 3.799, 7.402], [1.678, 2.383, 12.366], [2.153, 3.563, 5.693], [5.461, 3.794, 9.934], [1.038, 9.752, 9.585], [0.967, 3.772, 12.065], [8.825, 5.439, 5.986], [1.272, 8.207, 9.094], [3.838, 4.085, 7.75], [4.767, 0.804, 10.354], [3.235, 6.807, 12.351], [0.274, 1.742, 5.983], [7.51, 2.624, 11.206], [10.079, 8.056, 14.471], [6.728, 1.001, 6.48], [0.624, 3.317, 6.227], [2.848, 5.888, 13.606], [7.863, 6.695, 9.764], [9.697, 1.021, 10.789], [6.477, 1.127, 8.108], [5.811, 0.162, 9.27], [1.632, 4.816, 13.165], [6.939, 9.881, 10.174], [5.431, 3.104, 12.631], [6.797, 8.0, 7.497], [0.595, 3.348, 9.32], [1.538, 8.068, 5.909], [9.853, 0.628, 8.177], [2.889, 5.972, 6.238], [6.051, 10.086, 6.056], [2.413, 8.062, 11.668], [1.254, 1.865, 9.46], [4.785, 4.361, 5.333], [5.605, 9.941, 12.429], [1.268, 4.243, 10.524], [4.271, 10.398, 11.641], [0.203, 0.626, 9.544], [9.567, 6.902, 5.689], [9.497, 3.328, 9.65], [6.976, 9.376, 11.762], [7.67, 6.532, 11.36], [9.976, 4.324, 5.657], [4.895, 9.647, 8.377], [7.15, 6.618, 8.29], [6.222, 2.207, 5.496], [4.21, 5.159, 14.086], [1.459, 7.436, 10.501], [7.487, 4.775, 5.224], [0.604, 3.731, 7.781], [3.409, 4.463, 6.216], [5.507, 8.925, 7.059], [6.265, 3.812, 5.782], [6.255, 3.658, 11.36], [3.421, 0.595, 12.771], [0.049, 7.833, 8.078], [8.843, 10.236, 16.909], [2.859, 7.511, 6.677], [9.025, 6.555, 12.274], [9.984, 9.557, 6.078], [8.236, 9.692, 12.636], [9.77, 0.587, 6.57], [8.676, 3.635, 20.762], [1.683, 8.886, 20.769], [6.927, 10.3, 21.248], [3.427, 1.24, 22.776], [10.139, 2.41, 18.102], [3.492, 5.906, 17.373], [10.464, 1.261, 16.313], [5.178, 2.387, 22.35], [1.101, 9.572, 16.647], [4.986, 7.011, 18.184], [3.432, 8.931, 22.728], [1.531, 8.799, 14.788], [3.21, 2.412, 14.86], [1.68, 6.164, 20.96], [6.929, 6.491, 22.772], [1.124, 0.426, 14.543], [6.928, 5.05, 21.246], [1.679, 3.636, 20.765], [8.477, 4.872, 17.033], [5.182, 3.633, 20.763], [3.428, 10.299, 21.251], [10.453, 4.714, 19.16], [8.678, 8.884, 20.766], [6.771, 6.026, 17.072], [10.43, 6.49, 22.774], [5.177, 0.913, 20.962], [6.929, 1.241, 22.772], [5.473, 1.97, 16.038], [1.668, 3.167, 18.492], [6.638, 9.857, 15.223], [8.678, 2.388, 22.347], [3.43, 3.682, 22.722], [2.214, 7.274, 17.921], [1.681, 7.635, 22.352], [1.679, 0.914, 20.961], [10.428, 1.242, 22.774], [3.43, 6.489, 22.772], [3.668, 2.347, 18.47], [10.431, 10.23, 19.185], [3.443, 4.842, 19.074], [10.429, 10.301, 21.25], [3.429, 5.05, 21.246], [8.776, 9.052, 18.564], [8.324, 1.948, 15.809], [5.281, 3.438, 18.651], [5.156, 3.366, 14.585], [7.433, 7.724, 17.806], [1.726, 4.676, 17.071], [5.391, 7.209, 15.642], [5.179, 7.636, 22.348], [1.679, 2.387, 22.35], [10.428, 8.932, 22.725], [5.208, 8.901, 18.708], [3.396, 9.761, 19.119], [7.002, 2.342, 18.343], [8.678, 0.911, 20.96], [1.478, 9.074, 18.533], [5.177, 8.884, 20.763], [7.038, 0.872, 16.754], [6.894, 10.057, 19.047], [5.179, 6.162, 20.957], [3.545, 9.167, 14.897], [6.926, 8.933, 22.722], [7.749, 7.145, 14.498], [6.929, 3.684, 22.724], [4.929, 9.988, 17.024], [10.426, 3.683, 22.721], [10.428, 5.051, 21.247], [8.679, 7.636, 22.351], [8.68, 6.163, 20.96], [1.75, 1.609, 17.211], [8.681, 3.669, 18.621], [0.967, 4.62, 15.174], [8.698, 3.828, 15.211], [6.758, 4.542, 14.885], [2.166, 6.587, 14.924], [1.567, 8.757, 12.811], [8.284, 9.129, 14.461], [9.861, 3.412, 12.194], [6.097, 6.209, 13.955], [0.107, 2.912, 15.282], [6.857, 4.934, 19.045], [10.274, 7.773, 18.503], [5.099, 4.612, 16.967], [5.145, 8.976, 15.514], [3.64, 1.292, 16.691], [2.269, 1.475, 13.709], [0.544, 6.131, 18.023], [9.786, 5.395, 14.578], [3.507, 9.084, 11.048]]}, "structure_after_r2SCAN": {"cell_angstrom": [10.5, 10.5, 28.0], "elements": "O O O O O O Si O Si Si Si O O O O O Si Si Si O O O O O O Si Si Si O O O Si O O O O Si O O O O Si O O O O Si Si O O Si Si O O Si O O O O O Si Si Si Si O O O Si O O O Si O O Hf O O Hf Hf Hf O O O Hf O O O O Hf O O O Hf O O Hf O O O O Hf O Hf O O Hf O O O O O O Hf Hf Hf O Hf Hf O O O Hf Hf O Hf O O O Hf O Hf O O O O O O O O Hf Hf O O Hf Mg Mg O O O Mg O Mg O O O O Ge Mg Ge Mg O O", "tags": "010001100100101110101101100111011110100001101111011100001100000110101010222211121121122122122121222111221222211122111111122211121211212121222211111111111111111111", "positions_angstrom": [[2.609, 7.785, 8.261], [6.747, 5.156, 11.749], [5.663, 5.964, 8.478], [4.306, 8.141, 6.313], [8.296, 1.01, 6.149], [6.529, 7.666, 11.821], [8.976, 2.513, 10.957], [8.242, 5.737, 7.473], [5.286, 4.387, 8.412], [8.997, 6.826, 13.985], [10.488, 8.053, 6.427], [6.395, 3.799, 7.402], [1.543, 2.599, 12.199], [2.153, 3.563, 5.693], [5.403, 3.787, 9.931], [1.013, 9.77, 9.556], [0.769, 3.952, 11.909], [8.825, 5.439, 5.986], [1.26, 8.228, 9.061], [3.838, 4.085, 7.75], [4.735, 0.847, 10.308], [3.04, 7.018, 12.327], [0.274, 1.742, 5.983], [7.393, 2.575, 11.19], [9.81, 8.145, 14.495], [6.728, 1.001, 6.48], [0.624, 3.317, 6.227], [2.579, 6.036, 13.5], [7.846, 6.716, 9.771], [9.623, 1.007, 10.797], [6.477, 1.127, 8.108], [5.792, 0.174, 9.264], [1.302, 5.03, 13.037], [6.86, 9.866, 10.212], [5.353, 3.151, 12.682], [6.797, 8.0, 7.497], [0.48, 3.346, 9.29], [1.538, 8.068, 5.909], [9.853, 0.628, 8.177], [2.889, 5.972, 6.238], [6.051, 10.086, 6.056], [2.172, 8.193, 11.605], [1.185, 1.896, 9.512], [4.785, 4.361, 5.333], [5.355, 9.828, 12.372], [1.071, 4.402, 10.384], [4.118, 10.481, 11.559], [0.16, 0.632, 9.563], [9.567, 6.902, 5.689], [9.372, 3.239, 9.555], [6.799, 9.346, 11.788], [7.595, 6.516, 11.35], [9.976, 4.324, 5.657], [4.895, 9.647, 8.377], [7.15, 6.618, 8.29], [6.222, 2.207, 5.496], [3.909, 5.196, 13.772], [1.348, 7.422, 10.44], [7.487, 4.775, 5.224], [0.604, 3.731, 7.781], [3.409, 4.463, 6.216], [5.507, 8.925, 7.059], [6.265, 3.812, 5.782], [6.16, 3.634, 11.377], [3.36, 0.862, 12.629], [0.049, 7.833, 8.078], [8.254, 10.29, 16.497], [2.859, 7.511, 6.677], [8.891, 6.58, 12.33], [9.984, 9.557, 6.078], [7.994, 9.69, 12.731], [9.77, 0.587, 6.57], [8.029, 3.717, 20.333], [1.036, 8.968, 20.34], [6.279, 10.382, 20.818], [2.779, 1.322, 22.347], [9.673, 2.4, 18.025], [2.703, 5.992, 16.88], [9.907, 1.314, 16.27], [4.531, 2.469, 21.921], [0.571, 9.846, 16.398], [4.217, 7.09, 17.63], [2.784, 9.013, 22.298], [1.172, 9.025, 14.595], [2.787, 2.635, 14.681], [1.032, 6.246, 20.53], [6.282, 6.572, 22.343], [0.858, 0.549, 14.21], [6.281, 5.131, 20.817], [1.032, 3.718, 20.336], [8.043, 5.178, 16.847], [4.534, 3.715, 20.334], [2.78, 10.381, 20.822], [9.834, 4.794, 18.738], [8.031, 8.966, 20.337], [6.148, 6.105, 16.686], [9.782, 6.572, 22.345], [4.529, 0.994, 20.533], [6.281, 1.323, 22.343], [4.909, 2.19, 16.178], [1.091, 3.324, 18.212], [6.195, 10.197, 14.998], [8.03, 2.469, 21.918], [2.782, 3.764, 22.292], [1.39, 7.283, 17.433], [1.033, 7.717, 21.923], [1.031, 0.996, 20.532], [9.78, 1.324, 22.345], [2.783, 6.57, 22.343], [3.024, 2.366, 18.331], [9.779, 10.226, 18.761], [2.772, 4.905, 18.645], [9.781, 10.383, 20.821], [2.781, 5.131, 20.817], [8.151, 9.056, 18.198], [7.744, 2.403, 16.333], [4.606, 3.511, 18.208], [4.747, 3.543, 14.579], [6.596, 7.879, 17.539], [1.089, 4.657, 16.643], [5.039, 7.481, 15.133], [4.532, 7.718, 21.919], [1.031, 2.469, 21.921], [9.78, 9.014, 22.296], [4.625, 8.883, 18.287], [2.759, 9.745, 18.66], [6.294, 2.392, 18.409], [8.031, 0.993, 20.53], [0.843, 9.009, 18.189], [4.529, 8.966, 20.334], [6.428, 0.976, 16.821], [6.294, 10.218, 18.611], [4.532, 6.243, 20.528], [3.14, 9.458, 14.58], [6.278, 9.015, 22.293], [7.504, 7.2, 14.519], [6.281, 3.766, 22.295], [4.426, 10.107, 16.72], [9.778, 3.765, 22.292], [9.781, 5.133, 20.818], [8.032, 7.718, 21.922], [8.032, 6.245, 20.531], [1.22, 1.852, 16.818], [8.051, 3.631, 18.192], [0.575, 4.197, 14.831], [8.226, 4.005, 15.131], [6.364, 4.787, 14.832], [2.046, 6.742, 14.856], [1.157, 8.831, 12.626], [7.931, 9.254, 14.612], [9.691, 3.52, 12.066], [5.839, 6.411, 13.627], [-0.674, 2.767, 14.949], [6.155, 5.025, 18.561], [9.53, 7.754, 17.955], [4.397, 4.732, 16.464], [4.756, 9.217, 15.121], [3.062, 1.276, 16.614], [2.05, 1.575, 13.489], [-0.538, 6.031, 17.178], [9.58, 5.506, 14.707], [3.231, 9.254, 10.991]]}, "run_times": ["melt and quench of 2 cells with the learned potential PET-MAD, 64 runs (162 atoms): 1,965 to 5,062 s each on 4 vCPUs (AMD EPYC, Intel Xeon).", "r²SCAN relaxation, 128 runs (162 atoms): 95 to 1,274 s each on 16 vCPUs (AMD EPYC, Intel Xeon).", "HSE06 single point, 3 runs (162 atoms): 422 to 584 s each on 16 vCPUs (AMD EPYC)."]}